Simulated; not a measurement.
{"formula": "YRhSi", "space_group": "Pnma", "property": "surface energy and work function", "of": {"face": "(0 0 1)", "termination": "Y, with Si at 0.65 Å beneath it as cut"}, "method": {"name": "r²SCAN on a slab", "program": "dft", "known_error": "In our r²SCAN tests, work functions were 0.2 eV too low on average and up to 0.7 (37 faces of 16 crystals), and five elements' mean surface energies within 21% of measurement; compounds' are untested."}, "notes": ["The surface stress is rough: in our test on one face of a metal, it went from 0.8 to 1.9 N/m with the mesh and the thickness.", "The cut breaks 20.6 Y–Rh (2.96 to 2.98 Å), 13.7 Y–Si (2.96 Å), 6.9 Rh–Si (2.63 Å) and 6.9 Y–Y (3.56 Å) bonds per nm², for the two new faces together.", "The slab is bare and stoichiometric. A learned potential (PET-OMat) chose its cut and starting positions, from which r²SCAN relaxed it. A reconstruction may have been missed, and no other thickness was tried."], "structure": {"cell": {"a": 6.894, "b": 4.228, "c": 7.402}, "sites": [["Y", "4c", -0.0002, 0.25, 0.1907], ["Rh", "4c", 0.3477, 0.25, 0.9317], ["Si", "4c", 0.2026, 0.25, 0.6027]], "relaxed_in": "r²SCAN", "starting_structure": "a calculated one from the Materials Project", "slab": {"atoms": 24, "thickness_A": 14.8, "surface_cell": {"a": 4.23, "b": 6.89, "gamma": 90.0}}}, "values": {"surface_energy_J_per_m2": 1.71, "work_function_eV": 2.62, "tensile_surface_stress_averaged_over_directions_N_per_m": 2.0, "outer_atoms_move_out_from_slab_middle_A": {"Y": -0.09}}, "ground_state": {"method": "r²SCAN", "program": "dft", "energy_above_hull_meV_per_atom": 0, "magnetic_order": "none"}, "run_times": {"this_property": ["The learned potential PET-OMat, first guess at the structure, which DFT may not use (12 atoms): 9 s on 4 vCPUs (Intel Xeon).", "The learned potential PET-OMat, screening and relaxations of candidate slabs, 3 runs (at most 112 atoms): from 67 s (1 face) to 3.2 min (14 faces) on 16 vCPUs (AMD EPYC), summing to 5.5 min.", "r²SCAN relaxation in a fixed cell, 4 runs (cell with vacuum): from 25 s (24 atoms, 45 k-points, 6 steps) to 81 s (48 atoms, 27 k-points, 6 steps) on 16 vCPUs, summing to 3.9 min.", "r²SCAN single point, 2 runs: 63 s (12 atoms, 1,014 k-points) and 4.5 min (36 atoms, 78 k-points, cell with vacuum) on 4 vCPUs (Intel Xeon).", "r²SCAN single point, 6 runs: from 21 s (24 atoms, 104 k-points, cell with vacuum) to 1.8 min (48 atoms, 52 k-points, cell with vacuum) on 16 vCPUs, summing to 6.0 min.", "Together these used 4.5 vCPU-hours.", "These runs were for 4 cuts of its faces together."]}}